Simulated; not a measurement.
{"defect": "Al in place of Ga", "place": "6.4 Å into the In₀.₅Ga₀.₅As from interface 1, the upper cation-terminated (001) face of In₀.₅Ga₀.₅As under Al₂O₃", "stack": "Al₂O₃ on cation-terminated In₀.₅Ga₀.₅As(001)", "series": ["Al on the Ga site of In₀.₅Ga₀.₅As in a stack of Al₂O₃ on cation-terminated In₀.₅Ga₀.₅As(001), by its depth at interface 1, the upper cation-terminated (001) face of In₀.₅Ga₀.₅As under Al₂O₃"], "model": "The clean cell has 262 atoms and is 11.8 × 11.7 Å in the plane. It repeats 19 Å of In₀.₅Ga₀.₅As and 13 Å of amorphous Al₂O₃, with no vacuum. The cell is a periodic stack of 19 Å of In₀.₅Ga₀.₅As(001), at its own r²SCAN lattice in the plane, and 13 Å of amorphous Al₂O₃, of about 3.2 g/cm³. The alloy is ordered, with In and Ga in alternate planes that are normal to the interface. The channel's two faces have 19 In–O, 14 Ga–O and 2 Ga–H bonds. The film has just enough oxygen to close every shell. The learned potentials NEP89 and PET-MAD melted the film and cooled it over about 140 ps, with restraints that kept the faces' chosen bonds, the layers and a small dipole, and kept it from crystallising. It was chosen from several such quenches for a clean gap and a weak field in the channel, in r²SCAN. r²SCAN made and undid 12 defects in it, to let it settle, and relaxed its atoms and its period. A real interface has many local structures, and this is only one model. The disorder of so small a cell leaves a built-in field of about 0.5 V/nm in the film, in HSE06, which shifts its levels with depth.", "method": "Plane-wave PAW DFT in our DFT code, with waves that fade out about a cutoff of 510 eV and end at 561, the one k-point (¼, ¼, ¼) and 0.01 eV of Gaussian smearing. The meta-GGA r²SCAN and the screened hybrid HSE06 each relaxed all the atoms, at a fixed lattice. The learned potential PET-MAD, which knows no charge, relaxed 46 starts near this site and proposed 10 forms. Rough neutral single points, and then the relaxed states' orbitals, suggested which charges could be stable with the Fermi level between about -0.3 and 1.1 eV on HSE06's scale below. No charge past ±4 was tried, nor past ±2 in a cell that differs from the clean one only by an O atom or an added H. r²SCAN relaxed the likeliest forms, and some that were built by rule, with the charge +2, +1 or 0. In each charge that it held, it also relaxed any new form among the lowest two that another learned potential found from those forms and 32 or more distortions. That search had two rounds, whose starts and forms are counted together, repeats included. The second had more and other distortions, and handed up to twice as many forms to r²SCAN. HSE06 relaxed the lowest of them and further starts, with the charge 0. Each charge's lowest state was then solved again, in every functional, with a free spin and a search for lower electronic states. A charge counts only if it stays at the defect. Its periodic images are removed by this study's own solution of Komsa and Pasquarello's model, with a Gaussian charge and a fitted dipole between layers of calculated permittivity, lined up at the far atoms. As a check, HSE06 relaxed each state again in a cell of twice the area, without that search. A layer's band edges are calculated apart, in the same functional on a k-mesh, and lined up by the potential at its inner atoms. They are the bulk material's, and lack a thin layer's confinement, though a monolayer's are those of the lone sheet. A crystal's have r²SCAN's shift from spin–orbit coupling, which nothing else has, and a glass's lie in the tails of its bands. No energy has vibrations or temperature.", "known_errors": "Against 10 measured levels of dangling bonds at Si and SiC under SiO₂, HSE06 was 0.58 eV off on average (28% of the gap). That failed our check, as it did no better between like cases than predicting no change. On Si its +1/0 levels were on average 0.31 eV too low (28%), and its 0/−1 levels 0.13 eV too high (12%). On SiC those of a C adatom over a second-layer C, which may not be the measured centre, were 2.01 eV too high (62%). Against 46 measured levels of main-group defects in bulk crystals, placed in the middle of such stacks' channels, HSE06 gave a value for 43, and was 0.13 eV off on average (7% of the gap). That missed our marks, but beat predicting no change between like cases. Against 24 measured levels of transition metals placed likewise, HSE06 was 0.18 eV off on average (13% of the gap). That passed our check. Against 9 measured levels in insulators, which are less surely assigned, HSE06 gave a value for 7, and was 0.54 eV off on average (8% of the insulator's calculated gap), mostly too low. That missed our marks, but beat predicting no change between like cases. Against 36 measured valence offsets at insulators, HSE06 was 0.73 eV off on average (36% of their size), mostly too low. That missed our marks, but beat predicting no change between like cases. HSE06's isotropic hyperfine couplings were a median of 22% from 9 measured ones. That missed our marks, but beat predicting no change between like cases. This stack's HSE06 barrier for holes from In₀.₅Ga₀.₅As into amorphous Al₂O₃, as a mean over its interfaces, is 0.50 eV (19%) under one laboratory's measurement. This stack's HSE06 barrier for electrons from the valence edge of In₀.₅Ga₀.₅As into amorphous Al₂O₃, as a mean over its interfaces, is 0.08 eV (2%) under the median of 2 laboratories' measurements. A 4×4 k-mesh moved r²SCAN's formation energies of seven defects by up to 0.03 eV (about 1%) in a stack on Si that is 12 Å wide, and a Si vacancy's by 0.18 eV (about 5%) in one of 11 Å. The search for forms had one round unless the method says two, and it can miss a lower one, above all in a glass. After one round, a harder search put some charge over 0.1 eV lower in r²SCAN in 18 of 70 random defects, by 0.55 eV on average (19% of those formation energies) and up to 1.3. After two, a third round did so in 8 of 50 others, by 0.47 eV on average (23% of those formation energies) and up to 1.0. A state with fewer than two unpaired electrons had our DFT code's light search for lower electronic states, and its standard one lowered none of 180 such states. In 139 defects, VASP's r²SCAN levels on the same structures differed by 0.02 eV on average (0.8% of the first layer's HSE06 gap).", "notes": ["Other charges were tried only in r²SCAN, which gave none that HSE06 took up. This cell can't show a shallow level."], "conventions": "Edges, levels and orbitals count from each functional's own valence edge of In₀.₅Ga₀.₅As, where that layer comes nearest to the defect. A formation energy has the Fermi level there, and exchanges atoms with fcc Al and α-Ga. A solid element has its r²SCAN structure, a dense k-mesh, and no spin unless it's Cr, Mn, Fe, Co or Ni. A hybrid's energy for a metal is a doubtful zero, as the program often warned there of an unstable state, and its search lowered Co and Ni by 0.1 to 0.3 eV an atom. Atoms keep their numbers in the clean stack. The near atoms' places count from the defect's centre, with z across the layers. Each is at its periodic image nearest that, so a bond may cross the cell's edge. An IAO charge is an atom's charge in our DFT code's intrinsic atomic orbitals.", "the_site_in_the_clean_stack_in_HSE06": {"atoms": [{"atom": "Ga72", "bonds_angstrom": ["As 2.467", "As 2.476", "As 2.484", "As 2.495"], "bond_angles_degrees": [105.2, 107.1, 108.2, 108.4, 112.7, 115.3], "iao_charge": 0.1}]}, "band_edges_eV": {"HSE06": {"In₀.₅Ga₀.₅As": {"valence": 0.0, "conduction": 0.52}, "amorphous Al₂O₃": {"valence": -2.4, "conduction": 3.04}}, "HISS": {"In₀.₅Ga₀.₅As": {"valence": 0.0, "conduction": 0.84}, "amorphous Al₂O₃": {"valence": -2.91, "conduction": 3.6}}, "TASK": {"In₀.₅Ga₀.₅As": {"valence": 0.0, "conduction": 0.83}, "amorphous Al₂O₃": {"valence": -1.94, "conduction": 4.18}}, "r²SCAN": {"In₀.₅Ga₀.₅As": {"valence": 0.0, "conduction": 0.19}, "amorphous Al₂O₃": {"valence": -1.78, "conduction": 2.6}}, "G₀W₀ from HSE06, in the bulk crystal, on HSE06's scale, with no like correction to the defect's levels": {"known_error": "G₀W₀'s edges aren't shown to be better than the hybrids'. It has no vertex terms or vibrations, its gap of Si is 1.41 eV, or 26% over the 1.12 measured at room temperature, and a start from r²SCAN made seven crystals' gaps 6 to 15% narrower.", "In₀.₅Ga₀.₅As": {"valence": -0.53, "conduction": 0.14}}}, "lowest held charges as the Fermi level rises through the gap of In₀.₅Ga₀.₅As": {"HSE06": ["0"], "HISS": ["0"], "TASK": ["0"], "r²SCAN": ["0"]}, "charge_states": [{"charge": "0", "formation_energy_eV": {"HSE06": -0.35, "HISS": -0.4, "r²SCAN": -0.37}, "in_HSE06": {"net_spin_moment_mu_B": 0, "atoms": [{"atom": "Al263", "bonds_angstrom": {"As80": 2.462, "As64": 2.472, "As63": 2.479, "As79": 2.489}, "bond_angles_degrees": [105.1, 106.9, 108.2, 108.3, 112.8, 115.6], "iao_charge": 0.32}], "new_bonds_angstrom": {"As63–Al263": 2.48, "As64–Al263": 2.47, "As79–Al263": 2.49, "As80–Al263": 2.46}, "largest_move_of_a_host_atom_angstrom": {"within 5 Å": 0.01, "beyond": 0.0}, "included_correction_for_periodic_images_eV": 0.0, "near_atoms_angstrom": {"Al263": [0.0, 0.0, 0.0], "As80": [1.35, 1.45, 1.46], "As64": [1.38, -1.45, -1.45], "As63": [-1.34, 1.5, -1.45], "As79": [-1.3, -1.45, 1.55], "In71": [-2.91, -2.9, 0.04], "In87": [-2.97, 0.1, 2.86], "Ga56": [0.03, -2.89, -2.96], "In55": [-2.95, 0.04, -2.91], "Ga86": [0.03, 3.0, 2.86], "In67": [2.98, -2.89, 0.06], "In51": [2.95, 0.03, -2.93], "In83": [2.85, -0.03, 3.03], "Ga54": [0.02, 2.96, -2.93], "In69": [-2.91, 3.01, 0.0], "In65": [2.98, 2.96, 0.04], "Ga88": [0.06, -2.97, 3.04]}}, "change of HSE06's formation energy in a cell of twice the area, eV": 0.0}], "charges_tried_and_not_held": {"r²SCAN": {"+2": "a hole lay in the stack's own filled states, wholly or in part", "+1": "a hole lay in the stack's own filled states, wholly or in part"}}, "agreement_of_the_functionals": {"formation_energies_of_one_sign": "1 of 1"}, "run_times": ["r²SCAN relaxation in our DFT code (262 atoms): 176 s on 16 vCPUs (AMD EPYC).", "search of the defect's forms with the learned potential PET-MAD, 2 runs (262 atoms): 132 to 226 s each on 16 vCPUs (AMD EPYC).", "r²SCAN single point with a search for lower states in our DFT code (262 atoms): 114 s on 32 vCPUs (AMD EPYC).", "r²SCAN rough single points on the proposed forms in our DFT code, 2 runs (262 atoms): 62 to 266 s each on 16 vCPUs (AMD EPYC 9755).", "r²SCAN relaxation in our DFT code, 12 runs (262 atoms): 13 to 22 s each on one H100.", "relaxations with a learned potential, and not DFT, 2 runs (262 atoms): 6 to 8 s each on one shared H100.", "r²SCAN single point with a search for lower states in our DFT code (262 atoms): 16 s on one H100.", "HSE06 relaxation in our DFT code (262 atoms): 330 s on 32 vCPUs (AMD EPYC).", "HSE06 single point with a search for lower states in our DFT code (262 atoms): 55 s on one H200.", "HSE06 relaxation in our DFT code, 2 runs (262 to 524 atoms): 20 to 55 s each on one H100.", "HSE06 single point with a search for lower states in our DFT code (262 atoms): 66 s on one H100.", "HISS single point with a search for lower states in our DFT code, 2 runs (262 atoms): 69 to 74 s each on one H100.", "TASK single point with a search for lower states in our DFT code (262 atoms): 15 s on one H100.", "TASK single point with a search for lower states in our DFT code (262 atoms): 143 s on 32 vCPUs (AMD EPYC).", "HSE06 relaxation in our DFT code (524 atoms): 81 s on one H200."]}